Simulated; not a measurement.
{"formula": "CaYInBr6", "space_group": "P-31c", "property": "spin–orbit splittings at the band edges", "method": {"name": "r²SCAN with spin–orbit coupling", "program": "dft", "known_error": "In our tests on 11 semiconductors with no atom heavier than tellurium, r²SCAN's split-off energies were typically 5% under the measured ones (in Carrier and Wei, arXiv:cond-mat/0403409), while its gaps are usually too narrow, and its spin splittings have had only one test against measurement (Sakano et al., arXiv:1205.3005)."}, "notes": ["The bands, and so the gap, were made self-consistent with spin–orbit coupling, with no atom moved.", "The crystal has an inversion, which with time reversal keeps every level twofold, so no band's spins are split.", "The remaining notes are on the crystal's structure and ground state.", "The gap of a halide in r²SCAN+rVV10 is typically 25 to 35% too narrow, by our tests."], "structure": {"cell": {"a": 7.354, "c": 13.579}, "sites": [["Ca", "2c", "1/3", "2/3", 0.25], ["Y", "2d", "2/3", "1/3", 0.25], ["In", "2b", 0, 0, 0], ["Br", "12i", 0.0087, 0.3742, 0.6304]], "relaxed_in": "r²SCAN+rVV10", "starting_structure": "a calculated one from the Alexandria database"}, "values": {"r²SCAN_gap_without_the_coupling_eV": 3.19, "r²SCAN_gap_with_the_coupling_eV": 3.16, "valence_top_at": "Γ", "conduction_bottom_at": "M", "valence_spin_splitting_meV": 0, "valence_spin_splitting_coefficient_α_eV_Å": 0, "conduction_spin_splitting_meV": 0, "conduction_spin_splitting_coefficient_α_eV_Å": 0}, "ground_state": {"method": "r²SCAN+rVV10", "program": "dft", "energy_above_hull_meV_per_atom": 23, "magnetic_order": "none"}, "notes_on_the_results": {"notes": ["Without the coupling, neither edge is a threefold level that lies clear of the other bands, so no split-off energy is given."]}, "run_times": {"this_property": ["r²SCAN single point, 2 runs (18 atoms): 12 s (18 k-points) and 15 s (75 k-points) on 4 vCPUs (Intel Xeon).", "r²SCAN single point with band energies (18 atoms, 18 k-points, bands at 29 k-points): 16 s on 16 vCPUs (Intel Xeon).", "r²SCAN single point with band energies (18 atoms, 18 k-points, bands at 9 k-points): 31 s on 4 vCPUs (Intel Xeon).", "r²SCAN+SOC single point with band energies (18 atoms, 18 k-points, with a search for the band edges over many further k-points): 24 s on 16 vCPUs (Intel Xeon).", "Together these used 15 vCPU-minutes."]}}